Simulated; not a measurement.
{"formula": "Ba3AuIn3Ge2", "space_group": "P-62m", "property": "Mössbauer parameters", "of": {"nucleus": "197Au"}, "method": {"name": "r²SCAN", "program": "dft", "known_error": "Those of linear gold(I) were 11 to 38% too small, and those of square-planar gold(III) up to 1.9 mm/s off, most of all where the measured one is near zero."}, "notes": ["Spin–orbit coupling is left out, which can move the gradients at and beside Au and In. In our tests it moved some heavy elements' by next to nothing, and Bi's in Bi₂Se₃ by over half.", "The line was fitted to shifts from −1.47 to +2.45 mm/s, so one outside that range may be further off."], "values": {"sites": {"Au": {"isomer_shift_mm_per_s": null, "quadrupole_splitting_mm_per_s": -0.54, "Vzz_1e21_V_per_m2": -5.09, "asymmetry": 0, "Vzz_axis": "along c"}}}, "structure": {"cell": {"a": 7.885, "c": 4.893}, "sites": [["Ba", "3f", 0.418, 0, 0], ["Au", "1a", 0, 0, 0], ["In", "3g", 0.761, 0, 0.5], ["Ge", "2d", "1/3", "2/3", 0.5]], "relaxed_in": "r²SCAN", "starting_structure": "a calculated one from the Alexandria database"}, "ground_state": {"method": "r²SCAN", "program": "dft", "energy_above_hull_meV_per_atom": 95, "magnetic_order": "none"}, "notes_on_the_results": {"notes": ["The parameters are for atoms at rest. Velocities are for the γ ray of 77.3 keV. The splitting has the sign of eQVzz, for the ground level's tabulated quadrupole moment Q of +547 mb (Stone, IAEA, INDC(NDS)-0833, 2021).", "At Au the isomer shift comes out as +3.50 mm/s.", "By Löwdin's projections in the DFT code, Au's d orbitals hold 9.62 electrons, and dxy + dx²−y² − (dxz + dyz)/2 − dz² is +0.05, with z along the axis of Vzz. These counts move charge from anions to cations, so they compare only between sites with like neighbours, and to about 0.03 electron. A positive imbalance makes Vzz more positive, but uneven p orbitals, which aren't counted, often outweigh it.", "The isomer shift is against a source in Pt, from the density at the nucleus by a straight line that is fitted to the measured shifts of 12 sites. It misses those by nearly a fifth of their range, so the shift isn't given as a value."]}, "run_times": {"this_property": ["r²SCAN single point with electric field gradients (9 atoms, 2,057 k-points): 84 s on 4 vCPUs (Intel Xeon).", "r²SCAN single point with electric field gradients on a coarser k-mesh as a check (9 atoms, 832 k-points): 72 s on 4 vCPUs (Intel Xeon).", "r²SCAN single point (9 atoms, 490 k-points): 45 s on 4 vCPUs (AMD EPYC).", "Together these used 13 vCPU-minutes."]}}